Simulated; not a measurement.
{"material": "amorphous Mg₂Y₂O₅ on 4H-SiC", "family": "amorphous insulators on GaN and silicon carbide", "design": {"channel": "4H-SiC", "host": "Y", "guest": "Mg", "share": 0.5, "nitrogen": 0}, "what": "one periodic stack of amorphous Mg₂Y₂O₅ and 4H-SiC(0001), with two interfaces", "formula": "Mg22Y22C120H24O67Si120", "method": "Quenched from the melt with the learned potential PET-MAD, and partly relaxed in r²SCAN with the channel's inner planes held. The barriers use this stack's line-up, HSE06 edges for the channel, and dielectric-dependent PBE0 edges for the vibrating glass. The channel is two mirrored halves, whose backs are capped with hydrogen and face each other across a gap.", "check_against_measurements": {"summary": "Barriers for holes were compared with 18 photoemission values from three groups, mostly of simple oxides on GaN. A change of insulator within one group's values was 0.63 eV off, against 1.03 eV for predicting no change, but among the metal oxides alone it was hardly better than predicting no change. Barriers for electrons failed the same check (1.6 eV off, no better than no change), and oxynitrides, the interface's own dipole and the other properties are unchecked.", "properties": {"barrier for holes": {"bar": "missed, with an error in a change of 0.63 eV, where 0.5 was allowed and predicting no change gives 1.03", "least_change_taken_as_resolved": "0.65 eV"}}, "failed": {"barrier for electrons": "an error in a change of 1.63 eV, against a bar of 0.50 and 1.60 for predicting no change"}}, "known_limit": "Against 12 measured cases on GaN and SiC, ten of this method's conduction edges were within about 0.8 eV, as often high as low. MgO's was about 3 eV too low, and that of an oxide of Al and Ti 1.5 eV too high. So a change in the barrier for electrons between insulators was no better than predicting none.", "caveats": ["By our own rule, a cell is partly crystallised if its cations' strongest Bragg peak is over half a perfect crystal's. Glassy ones have 0.15 to 0.4 of it, and some lie between.", "The hybrid's gaps of these glasses can miss those of real films by about 2 eV either way. Silica's is 9.9 eV against a measured 8.9 (Afanas'ev and Stesmans, 2000), and MgO's barriers on GaN are 2.3 eV for holes and 0.1 for electrons, against a measured 1.2 and 2.8 (Supardan and colleagues, 2019)."], "quench_ps": 13.8, "partly_crystallised": false, "strongest_bragg_peak_of_the_cations": 0.261, "barriers_ev": {"electrons": 0.579, "holes": 1.956}, "r2scan_gap_at_one_k_point_ev": 0.617, "largest_force_left_ev_angstrom": 0.084, "structure_from_learned_potential": {"lattice_angstrom": [[9.228, 5.328, 0.0], [-9.228, 5.328, 0.0], [0.0, 0.0, 44.24]], "sites_fractional": [["Si", 0.9983, 0.4982, 0.6201], ["Si", 0.1665, 0.8325, 0.6201], ["Si", 0.0, 0.9998, 0.6203], ["Si", 0.1633, 0.3336, 0.6181], ["Si", 0.3318, 0.6649, 0.6202], ["Si", 0.333, 0.1666, 0.6187], ["Si", 0.4994, 0.4987, 0.6197], ["Si", 0.6651, 0.8289, 0.6207], ["Si", 0.4988, 0.9986, 0.6207], ["Si", 0.664, 0.3305, 0.6201], ["Si", 0.833, 0.6656, 0.6175], ["Si", 0.832, 0.1651, 0.6202], ["C", 0.1656, 0.6653, 0.6055], ["C", 0.3334, 0.9996, 0.6052], ["C", 0.1654, 0.1664, 0.6049], ["C", 0.3329, 0.4996, 0.605], ["C", 0.4996, 0.832, 0.606], ["C", 0.4998, 0.3331, 0.605], ["C", 0.6648, 0.6649, 0.6049], ["C", 0.8317, 0.9976, 0.6062], ["C", 0.6655, 0.1646, 0.6057], ["C", 0.8315, 0.4971, 0.6053], ["C", 0.001, 0.8343, 0.6051], ["C", 0.9965, 0.3312, 0.6047], ["Si", 0.1666, 0.6664, 0.563], ["Si", 0.3335, 0.9998, 0.5628], ["Si", 0.1663, 0.1664, 0.5625], ["Si", 0.3334, 0.5002, 0.5626], ["Si", 0.4999, 0.8332, 0.5632], ["Si", 0.5001, 0.3334, 0.5626], ["Si", 0.6665, 0.6664, 0.5625], ["Si", 0.8329, 0.9996, 0.5632], ["Si", 0.6664, 0.1661, 0.563], ["Si", 0.833, 0.4996, 0.5627], ["Si", 1.0, 0.8333, 0.5626], ["Si", 0.999, 0.3329, 0.5625], ["C", 0.1667, 0.5, 0.5484], ["C", 0.3333, 0.8333, 0.5484], ["C", 0.1667, 1.0, 0.5484], ["C", 0.3333, 0.3333, 0.5484], ["C", 0.5, 0.6667, 0.5484], ["C", 0.5, 0.1667, 0.5484], ["C", 0.6667, 0.5, 0.5484], ["C", 0.8333, 0.8333, 0.5484], ["C", 0.6667, 1.0, 0.5484], ["C", 0.8333, 0.3333, 0.5484], ["C", 0.0, 0.6667, 0.5484], ["C", 0.0, 0.1667, 0.5484], ["Si", 0.1667, 0.5, 0.5056], ["Si", 0.3333, 0.8333, 0.5056], ["Si", 0.1667, 1.0, 0.5056], ["Si", 0.3333, 0.3333, 0.5056], ["Si", 0.5, 0.6667, 0.5056], ["Si", 0.5, 0.1667, 0.5056], ["Si", 0.6667, 0.5, 0.5056], ["Si", 0.8333, 0.8333, 0.5056], ["Si", 0.6667, 1.0, 0.5056], ["Si", 0.8333, 0.3333, 0.5056], ["Si", 0.0, 0.6667, 0.5056], ["Si", 0.0, 0.1667, 0.5056], ["C", 0.1667, 0.6667, 0.4914], ["C", 0.3333, 0.0, 0.4914], ["C", 0.1667, 0.1667, 0.4914], ["C", 0.3333, 0.5, 0.4914], ["C", 0.5, 0.8333, 0.4914], ["C", 0.5, 0.3333, 0.4914], ["C", 0.6667, 0.6667, 0.4914], ["C", 0.8333, 0.0, 0.4914], ["C", 0.6667, 0.1667, 0.4914], ["C", 0.8333, 0.5, 0.4914], ["C", 0.0, 0.8333, 0.4914], ["C", 0.0, 0.3333, 0.4914], ["Si", 0.1667, 0.6667, 0.4487], ["Si", 0.3333, 0.0, 0.4487], ["Si", 0.1667, 0.1667, 0.4487], ["Si", 0.3333, 0.5, 0.4487], ["Si", 0.5, 0.8333, 0.4487], ["Si", 0.5, 0.3333, 0.4487], ["Si", 0.6667, 0.6667, 0.4487], ["Si", 0.8333, 0.0, 0.4487], ["Si", 0.6667, 0.1667, 0.4487], ["Si", 0.8333, 0.5, 0.4487], ["Si", 0.0, 0.8333, 0.4487], ["Si", 0.0, 0.3333, 0.4487], ["C", 1.0, 0.5, 0.4346], ["C", 0.1667, 0.8333, 0.4346], ["C", 0.0, 0.0, 0.4346], ["C", 0.1667, 0.3333, 0.4346], ["C", 0.3333, 0.6667, 0.4346], ["C", 0.3333, 0.1667, 0.4346], ["C", 0.5, 0.5, 0.4346], ["C", 0.6667, 0.8333, 0.4346], ["C", 0.5, 1.0, 0.4346], ["C", 0.6667, 0.3333, 0.4346], ["C", 0.8333, 0.6667, 0.4346], ["C", 0.8333, 0.1667, 0.4346], ["Si", 1.0, 0.5, 0.3918], ["Si", 0.1667, 0.8333, 0.3918], ["Si", 0.0, 0.0, 0.3918], ["Si", 0.1667, 0.3333, 0.3918], ["Si", 0.3333, 0.6667, 0.3918], ["Si", 0.3333, 0.1667, 0.3918], ["Si", 0.5, 0.5, 0.3918], ["Si", 0.6667, 0.8333, 0.3918], ["Si", 0.5, 1.0, 0.3918], ["Si", 0.6667, 0.3333, 0.3918], ["Si", 0.8333, 0.6667, 0.3918], ["Si", 0.8333, 0.1667, 0.3918], ["C", 0.1667, 0.6667, 0.3775], ["C", 0.3333, 0.0, 0.3775], ["C", 0.1667, 0.1667, 0.3775], ["C", 0.3333, 0.5, 0.3775], ["C", 0.5, 0.8333, 0.3775], ["C", 0.5, 0.3333, 0.3775], ["C", 0.6667, 0.6667, 0.3775], ["C", 0.8333, 0.0, 0.3775], ["C", 0.6667, 0.1667, 0.3775], ["C", 0.8333, 0.5, 0.3775], ["C", 0.0, 0.8333, 0.3775], ["C", 0.0, 0.3333, 0.3775], ["H", 0.1667, 0.6667, 0.3534], ["H", 0.3333, 0.0, 0.3534], ["H", 0.1667, 0.1667, 0.3534], ["H", 0.3333, 0.5, 0.3534], ["H", 0.5, 0.8333, 0.3534], ["H", 0.5, 0.3333, 0.3534], ["H", 0.6667, 0.6667, 0.3534], ["H", 0.8333, 0.0, 0.3534], ["H", 0.6667, 0.1667, 0.3534], ["H", 0.8333, 0.5, 0.3534], ["H", 0.0, 0.8333, 0.3534], ["H", 0.0, 0.3333, 0.3534], ["Si", 0.0006, 0.5017, 0.9998], ["Si", 0.1696, 0.8383, 0.9997], ["Si", 0.0048, 0.0053, 0.999], ["Si", 0.1675, 0.3367, 0.9992], ["Si", 0.3329, 0.667, 0.0007], ["Si", 0.3384, 0.173, 0.9985], ["Si", 0.5032, 0.5013, 0.9996], ["Si", 0.6669, 0.8364, 0.9992], ["Si", 0.4952, 0.998, 0.9999], ["Si", 0.6703, 0.3331, 0.999], ["Si", 0.8334, 0.6686, 0.0], ["Si", 0.8345, 0.1704, 0.9981], ["C", 0.167, 0.6691, 0.014], ["C", 0.3333, 0.0036, 0.0141], ["C", 0.1696, 0.1707, 0.0133], ["C", 0.3353, 0.5012, 0.0137], ["C", 0.4999, 0.8337, 0.014], ["C", 0.5049, 0.3362, 0.0136], ["C", 0.6677, 0.6701, 0.0138], ["C", 0.8355, 0.0034, 0.0126], ["C", 0.6661, 0.1649, 0.0131], ["C", 0.8344, 0.5016, 0.0138], ["C", 0.0015, 0.8364, 0.0134], ["C", 0.9997, 0.3349, 0.0137], ["Si", 0.1665, 0.6671, 0.0569], ["Si", 0.3332, 0.0008, 0.0568], ["Si", 0.1672, 0.1673, 0.0564], ["Si", 0.3336, 0.4999, 0.0568], ["Si", 0.5001, 0.8334, 0.0569], ["Si", 0.5009, 0.3337, 0.0565], ["Si", 0.6667, 0.6673, 0.0567], ["Si", 0.8338, 0.0009, 0.0563], ["Si", 0.6666, 0.1663, 0.0564], ["Si", 0.8333, 0.5001, 0.0567], ["Si", 0.0004, 0.8341, 0.0566], ["Si", 0.9996, 0.3333, 0.0566], ["C", 0.1667, 0.5, 0.071], ["C", 0.3333, 0.8333, 0.071], ["C", 0.1667, 1.0, 0.071], ["C", 0.3333, 0.3333, 0.071], ["C", 0.5, 0.6667, 0.071], ["C", 0.5, 0.1667, 0.071], ["C", 0.6667, 0.5, 0.071], ["C", 0.8333, 0.8333, 0.071], ["C", 0.6667, 1.0, 0.071], ["C", 0.8333, 0.3333, 0.071], ["C", 0.0, 0.6667, 0.071], ["C", 0.0, 0.1667, 0.071], ["Si", 0.1667, 0.5, 0.1138], ["Si", 0.3333, 0.8333, 0.1138], ["Si", 0.1667, 1.0, 0.1138], ["Si", 0.3333, 0.3333, 0.1138], ["Si", 0.5, 0.6667, 0.1138], ["Si", 0.5, 0.1667, 0.1138], ["Si", 0.6667, 0.5, 0.1138], ["Si", 0.8333, 0.8333, 0.1138], ["Si", 0.6667, 1.0, 0.1138], ["Si", 0.8333, 0.3333, 0.1138], ["Si", 0.0, 0.6667, 0.1138], ["Si", 0.0, 0.1667, 0.1138], ["C", 0.1667, 0.6667, 0.1281], ["C", 0.3333, 0.0, 0.1281], ["C", 0.1667, 0.1667, 0.1281], ["C", 0.3333, 0.5, 0.1281], ["C", 0.5, 0.8333, 0.1281], ["C", 0.5, 0.3333, 0.1281], ["C", 0.6667, 0.6667, 0.1281], ["C", 0.8333, 0.0, 0.1281], ["C", 0.6667, 0.1667, 0.1281], ["C", 0.8333, 0.5, 0.1281], ["C", 0.0, 0.8333, 0.1281], ["C", 0.0, 0.3333, 0.1281], ["Si", 0.1667, 0.6667, 0.1708], ["Si", 0.3333, 0.0, 0.1708], ["Si", 0.1667, 0.1667, 0.1708], ["Si", 0.3333, 0.5, 0.1708], ["Si", 0.5, 0.8333, 0.1708], ["Si", 0.5, 0.3333, 0.1708], ["Si", 0.6667, 0.6667, 0.1708], ["Si", 0.8333, 0.0, 0.1708], ["Si", 0.6667, 0.1667, 0.1708], ["Si", 0.8333, 0.5, 0.1708], ["Si", 0.0, 0.8333, 0.1708], ["Si", 0.0, 0.3333, 0.1708], ["C", 1.0, 0.5, 0.1849], ["C", 0.1667, 0.8333, 0.1849], ["C", 0.0, 0.0, 0.1849], ["C", 0.1667, 0.3333, 0.1849], ["C", 0.3333, 0.6667, 0.1849], ["C", 0.3333, 0.1667, 0.1849], ["C", 0.5, 0.5, 0.1849], ["C", 0.6667, 0.8333, 0.1849], ["C", 0.5, 1.0, 0.1849], ["C", 0.6667, 0.3333, 0.1849], ["C", 0.8333, 0.6667, 0.1849], ["C", 0.8333, 0.1667, 0.1849], ["Si", 1.0, 0.5, 0.2277], ["Si", 0.1667, 0.8333, 0.2277], ["Si", 0.0, 0.0, 0.2277], ["Si", 0.1667, 0.3333, 0.2277], ["Si", 0.3333, 0.6667, 0.2277], ["Si", 0.3333, 0.1667, 0.2277], ["Si", 0.5, 0.5, 0.2277], ["Si", 0.6667, 0.8333, 0.2277], ["Si", 0.5, 1.0, 0.2277], ["Si", 0.6667, 0.3333, 0.2277], ["Si", 0.8333, 0.6667, 0.2277], ["Si", 0.8333, 0.1667, 0.2277], ["C", 0.1667, 0.6667, 0.2419], ["C", 0.3333, 0.0, 0.2419], ["C", 0.1667, 0.1667, 0.2419], ["C", 0.3333, 0.5, 0.2419], ["C", 0.5, 0.8333, 0.2419], ["C", 0.5, 0.3333, 0.2419], ["C", 0.6667, 0.6667, 0.2419], ["C", 0.8333, 0.0, 0.2419], ["C", 0.6667, 0.1667, 0.2419], ["C", 0.8333, 0.5, 0.2419], ["C", 0.0, 0.8333, 0.2419], ["C", 0.0, 0.3333, 0.2419], ["H", 0.1667, 0.6667, 0.2661], ["H", 0.3333, 0.0, 0.2661], ["H", 0.1667, 0.1667, 0.2661], ["H", 0.3333, 0.5, 0.2661], ["H", 0.5, 0.8333, 0.2661], ["H", 0.5, 0.3333, 0.2661], ["H", 0.6667, 0.6667, 0.2661], ["H", 0.8333, 0.0, 0.2661], ["H", 0.6667, 0.1667, 0.2661], ["H", 0.8333, 0.5, 0.2661], ["H", 0.0, 0.8333, 0.2661], ["H", 0.0, 0.3333, 0.2661], ["Mg", 0.5951, 0.0809, 0.814], ["O", 0.6472, 0.6478, 0.7147], ["O", 0.9219, 0.2694, 0.8107], ["O", 0.17, 0.839, 0.6564], ["O", 0.1663, 0.6702, 0.9111], ["Mg", 0.329, 0.6595, 0.739], ["Mg", 0.6602, 0.5794, 0.8673], ["O", 0.1736, 0.8393, 0.962], ["O", 0.9678, 0.4715, 0.8528], ["O", 0.8708, 0.0311, 0.8451], ["O", 0.3077, 0.4987, 0.906], ["O", 0.8076, 0.0098, 0.9059], ["Y", 0.9996, 0.6782, 0.8767], ["O", 0.0091, 0.3538, 0.9039], ["O", 0.4096, 0.5731, 0.7676], ["Y", 0.6402, 0.0471, 0.9288], ["Y", 0.477, 0.0053, 0.75], ["O", 0.4757, 0.812, 0.7115], ["O", 0.6272, 0.4965, 0.7845], ["O", 0.0142, 0.8542, 0.7113], ["O", 0.6635, 0.8391, 0.9617], ["O", 0.0658, 0.9774, 0.8066], ["Y", 0.4866, 0.6559, 0.9315], ["Y", 0.3028, 0.3305, 0.7467], ["O", 0.6369, 0.2776, 0.8287], ["Mg", 0.3235, 0.3484, 0.6765], ["O", 0.9832, 0.3461, 0.7113], ["Y", 0.4453, 0.523, 0.8123], ["O", 0.0305, 0.7638, 0.7683], ["O", 0.2165, 0.1865, 0.7056], ["O", 0.0077, 0.003, 0.6569], ["Mg", 0.3231, 0.8174, 0.9383], ["Y", 0.8661, 0.2086, 0.7593], ["Mg", 0.6906, 0.436, 0.7454], ["O", 0.321, 0.9764, 0.7094], ["Mg", 0.4927, 0.27, 0.7934], ["O", 0.6613, 0.0526, 0.7759], ["Y", 0.4913, 0.1909, 0.6927], ["O", 0.6652, 0.6612, 0.9066], ["O", 0.4874, 0.2724, 0.7411], ["Mg", 0.0054, 0.6751, 0.9411], ["O", 0.4953, 0.9944, 0.6577], ["Mg", 0.9781, 0.5151, 0.7311], ["O", 0.1613, 0.3459, 0.9624], ["O", 0.7719, 0.8277, 0.7766], ["Mg", 0.6204, 0.6634, 0.7571], ["O", 0.8349, 0.6699, 0.9627], ["O", 0.2542, 0.4079, 0.8445], ["Mg", 0.1659, 0.9928, 0.6829], ["Mg", 0.1569, 0.8088, 0.7331], ["Mg", 0.395, 0.893, 0.8729], ["O", 0.6616, 0.3231, 0.6567], ["Mg", 0.5497, 0.2103, 0.873], ["O", 0.8127, 0.4975, 0.7081], ["Y", 0.0227, 0.1861, 0.9285], ["O", 0.8356, 0.1786, 0.9602], ["O", 0.3257, 0.6637, 0.9631], ["O", 0.0038, 0.5059, 0.9622], ["O", 0.165, 0.6513, 0.7127], ["Mg", 0.1636, 0.5048, 0.9378], ["O", 0.6855, 0.3306, 0.9619], ["Mg", 0.4949, 0.6478, 0.6869], ["Y", 0.8351, 0.8364, 0.8219], ["Mg", 0.8564, 0.3673, 0.9316], ["O", 0.3166, 0.4843, 0.7078], ["Y", 0.8271, 0.6874, 0.6885], ["O", 0.8328, 0.1639, 0.6575], ["Y", 0.093, 0.1971, 0.8151], ["O", 0.0111, 0.0115, 0.9613], ["O", 0.8472, 0.41, 0.7644], ["O", 0.3343, 0.1744, 0.6556], ["Y", 0.2018, 0.8615, 0.8026], ["O", 0.3276, 0.2989, 0.7967], ["O", 0.5201, 0.3802, 0.8814], ["O", 0.2996, 0.7993, 0.7646], ["O", 0.7074, 0.2374, 0.9005], ["O", 0.4762, 0.9797, 0.963], ["Y", 0.6307, 0.4453, 0.9291], ["O", 0.0227, 0.8409, 0.9095], ["Y", 0.9726, 0.9405, 0.7542], ["O", 0.6589, 0.1594, 0.7122], ["Y", 0.1834, 0.5375, 0.8709], ["O", 0.9924, 0.4877, 0.6563], ["Mg", 0.6688, 0.8912, 0.8705], ["O", 0.3284, 0.6618, 0.6571], ["O", 0.4116, 0.0584, 0.7947], ["Y", 0.8403, 0.8393, 0.931], ["Y", 0.2282, 0.0365, 0.926], ["O", 0.6606, 0.8131, 0.6575], ["O", 0.8395, 0.6452, 0.8418], ["O", 0.3472, 0.1821, 0.9621], ["O", 0.5123, 0.5056, 0.9624], ["Mg", 0.1562, 0.5048, 0.6836], ["Mg", 0.3214, 0.3495, 0.8831], ["O", 0.1599, 0.3392, 0.655], ["Y", 0.8485, 0.2217, 0.8628], ["O", 0.8504, 0.024, 0.7212], ["Mg", 0.3211, 0.8204, 0.6825], ["O", 0.3941, 0.0408, 0.8976], ["O", 0.1749, 0.1706, 0.8994], ["O", 0.2225, 0.7615, 0.8477], ["O", 0.4967, 0.4993, 0.6564], ["O", 0.5928, 0.0169, 0.8546], ["O", 0.4881, 0.8343, 0.9051], ["Mg", 0.826, 0.3414, 0.683], ["O", 0.8506, 0.5351, 0.9117], ["Y", 0.6684, 0.9785, 0.691], ["Y", 0.0127, 0.1718, 0.691], ["Y", 0.8378, 0.4578, 0.8124], ["O", 0.6057, 0.7057, 0.8439], ["O", 0.0706, 0.1902, 0.7643]]}, "structure_after_r2scan": {"lattice_angstrom": [[9.228, 5.328, 0.0], [-9.228, 5.328, 0.0], [0.0, 0.0, 44.24]], "sites_fractional": [["Si", 0.0003, 0.4979, 0.6205], ["Si", 0.1677, 0.831, 0.6204], ["Si", 0.9988, 0.0006, 0.6207], ["Si", 0.1629, 0.3327, 0.6186], ["Si", 0.3317, 0.6638, 0.6206], ["Si", 0.3315, 0.165, 0.6191], ["Si", 0.4972, 0.4954, 0.6202], ["Si", 0.6659, 0.83, 0.6212], ["Si", 0.4983, 0.9979, 0.6211], ["Si", 0.6615, 0.3279, 0.6203], ["Si", 0.8329, 0.6643, 0.6103], ["Si", 0.8316, 0.1649, 0.6207], ["C", 0.1657, 0.6646, 0.6057], ["C", 0.3325, 0.9984, 0.6056], ["C", 0.1646, 0.1653, 0.6053], ["C", 0.3329, 0.4988, 0.6054], ["C", 0.4998, 0.8312, 0.6065], ["C", 0.4988, 0.3317, 0.6052], ["C", 0.6644, 0.6637, 0.6055], ["C", 0.8313, 0.9974, 0.6064], ["C", 0.6651, 0.1641, 0.6059], ["C", 0.8313, 0.496, 0.6057], ["C", 0.0004, 0.8333, 0.6057], ["C", 0.9965, 0.331, 0.605], ["Si", 0.1673, 0.6662, 0.5631], ["Si", 0.3339, 0.9996, 0.563], ["Si", 0.166, 0.1667, 0.5628], ["Si", 0.3329, 0.4995, 0.5629], ["Si", 0.5001, 0.8336, 0.5634], ["Si", 0.4992, 0.3324, 0.5628], ["Si", 0.6654, 0.6662, 0.5617], ["Si", 0.8328, 0.0002, 0.5633], ["Si", 0.6658, 0.1655, 0.5632], ["Si", 0.833, 0.4985, 0.5618], ["Si", 0.0009, 0.8342, 0.5618], ["Si", 0.9995, 0.3328, 0.5628], ["C", 0.1667, 0.5, 0.5484], ["C", 0.3333, 0.8333, 0.5484], ["C", 0.1667, 1.0, 0.5484], ["C", 0.3333, 0.3333, 0.5484], ["C", 0.5, 0.6667, 0.5484], ["C", 0.5, 0.1667, 0.5484], ["C", 0.6667, 0.5, 0.5484], ["C", 0.8333, 0.8333, 0.5484], ["C", 0.6667, 1.0, 0.5484], ["C", 0.8333, 0.3333, 0.5484], ["C", 0.0, 0.6667, 0.5484], ["C", 0.0, 0.1667, 0.5484], ["Si", 0.1667, 0.5, 0.5056], ["Si", 0.3333, 0.8333, 0.5056], ["Si", 0.1667, 1.0, 0.5056], ["Si", 0.3333, 0.3333, 0.5056], ["Si", 0.5, 0.6667, 0.5056], ["Si", 0.5, 0.1667, 0.5056], ["Si", 0.6667, 0.5, 0.5056], ["Si", 0.8333, 0.8333, 0.5056], ["Si", 0.6667, 1.0, 0.5056], ["Si", 0.8333, 0.3333, 0.5056], ["Si", 0.0, 0.6667, 0.5056], ["Si", 0.0, 0.1667, 0.5056], ["C", 0.1667, 0.6667, 0.4914], ["C", 0.3333, 0.0, 0.4914], ["C", 0.1667, 0.1667, 0.4914], ["C", 0.3333, 0.5, 0.4914], ["C", 0.5, 0.8333, 0.4914], ["C", 0.5, 0.3333, 0.4914], ["C", 0.6667, 0.6667, 0.4914], ["C", 0.8333, 0.0, 0.4914], ["C", 0.6667, 0.1667, 0.4914], ["C", 0.8333, 0.5, 0.4914], ["C", 0.0, 0.8333, 0.4914], ["C", 0.0, 0.3333, 0.4914], ["Si", 0.1667, 0.6667, 0.4487], ["Si", 0.3333, 0.0, 0.4487], ["Si", 0.1667, 0.1667, 0.4487], ["Si", 0.3333, 0.5, 0.4487], ["Si", 0.5, 0.8333, 0.4487], ["Si", 0.5, 0.3333, 0.4487], ["Si", 0.6667, 0.6667, 0.4487], ["Si", 0.8333, 0.0, 0.4487], ["Si", 0.6667, 0.1667, 0.4487], ["Si", 0.8333, 0.5, 0.4487], ["Si", 0.0, 0.8333, 0.4487], ["Si", 0.0, 0.3333, 0.4487], ["C", 1.0, 0.5, 0.4346], ["C", 0.1667, 0.8333, 0.4346], ["C", 0.0, 0.0, 0.4346], ["C", 0.1667, 0.3333, 0.4346], ["C", 0.3333, 0.6667, 0.4346], ["C", 0.3333, 0.1667, 0.4346], ["C", 0.5, 0.5, 0.4346], ["C", 0.6667, 0.8333, 0.4346], ["C", 0.5, 1.0, 0.4346], ["C", 0.6667, 0.3333, 0.4346], ["C", 0.8333, 0.6667, 0.4346], ["C", 0.8333, 0.1667, 0.4346], ["Si", 1.0, 0.5, 0.3918], ["Si", 0.1667, 0.8333, 0.3918], ["Si", 0.0, 0.0, 0.3918], ["Si", 0.1667, 0.3333, 0.3918], ["Si", 0.3333, 0.6667, 0.3918], ["Si", 0.3333, 0.1667, 0.3918], ["Si", 0.5, 0.5, 0.3918], ["Si", 0.6667, 0.8333, 0.3918], ["Si", 0.5, 1.0, 0.3918], ["Si", 0.6667, 0.3333, 0.3918], ["Si", 0.8333, 0.6667, 0.3918], ["Si", 0.8333, 0.1667, 0.3918], ["C", 0.1667, 0.6667, 0.3775], ["C", 0.3333, 0.0, 0.3775], ["C", 0.1667, 0.1667, 0.3775], ["C", 0.3333, 0.5, 0.3775], ["C", 0.5, 0.8333, 0.3775], ["C", 0.5, 0.3333, 0.3775], ["C", 0.6667, 0.6667, 0.3775], ["C", 0.8333, 0.0, 0.3775], ["C", 0.6667, 0.1667, 0.3775], ["C", 0.8333, 0.5, 0.3775], ["C", 0.0, 0.8333, 0.3775], ["C", 0.0, 0.3333, 0.3775], ["H", 0.1667, 0.6667, 0.3534], ["H", 0.3333, 0.0, 0.3534], ["H", 0.1667, 0.1667, 0.3534], ["H", 0.3333, 0.5, 0.3534], ["H", 0.5, 0.8333, 0.3534], ["H", 0.5, 0.3333, 0.3534], ["H", 0.6667, 0.6667, 0.3534], ["H", 0.8333, 0.0, 0.3534], ["H", 0.6667, 0.1667, 0.3534], ["H", 0.8333, 0.5, 0.3534], ["H", 0.0, 0.8333, 0.3534], ["H", 0.0, 0.3333, 0.3534], ["Si", 0.0004, 0.5012, 0.0003], ["Si", 0.1695, 0.8373, 0.0002], ["Si", 0.0041, 0.0042, 0.9995], ["Si", 0.1669, 0.336, 0.9998], ["Si", 0.3328, 0.6664, 0.001], ["Si", 0.3376, 0.1719, 0.999], ["Si", 0.5028, 0.5006, 0.9999], ["Si", 0.6666, 0.8356, 0.9995], ["Si", 0.4951, 0.9975, 0.0002], ["Si", 0.6697, 0.3327, 0.9994], ["Si", 0.8332, 0.668, 0.0004], ["Si", 0.8338, 0.1695, 0.9986], ["C", 0.1671, 0.6684, 0.0143], ["C", 0.3333, 0.003, 0.0144], ["C", 0.169, 0.1699, 0.0137], ["C", 0.335, 0.5006, 0.014], ["C", 0.4998, 0.8332, 0.0143], ["C", 0.5042, 0.3355, 0.0139], ["C", 0.6675, 0.6693, 0.0141], ["C", 0.835, 0.0026, 0.0129], ["C", 0.6657, 0.1646, 0.0134], ["C", 0.8341, 0.5012, 0.0141], ["C", 0.0014, 0.8357, 0.0137], ["C", 0.9993, 0.3343, 0.0141], ["Si", 0.1666, 0.667, 0.0569], ["Si", 0.3332, 0.0007, 0.0568], ["Si", 0.1671, 0.1672, 0.0564], ["Si", 0.3337, 0.4998, 0.0567], ["Si", 0.5001, 0.8332, 0.0569], ["Si", 0.5008, 0.3336, 0.0565], ["Si", 0.6667, 0.6671, 0.0567], ["Si", 0.8337, 0.0006, 0.0563], ["Si", 0.6664, 0.1661, 0.0564], ["Si", 0.8333, 0.5, 0.0567], ["Si", 0.0004, 0.8339, 0.0566], ["Si", 0.9994, 0.3331, 0.0567], ["C", 0.1667, 0.5, 0.071], ["C", 0.3333, 0.8333, 0.071], ["C", 0.1667, 1.0, 0.071], ["C", 0.3333, 0.3333, 0.071], ["C", 0.5, 0.6667, 0.071], ["C", 0.5, 0.1667, 0.071], ["C", 0.6667, 0.5, 0.071], ["C", 0.8333, 0.8333, 0.071], ["C", 0.6667, 1.0, 0.071], ["C", 0.8333, 0.3333, 0.071], ["C", 0.0, 0.6667, 0.071], ["C", 0.0, 0.1667, 0.071], ["Si", 0.1667, 0.5, 0.1138], ["Si", 0.3333, 0.8333, 0.1138], ["Si", 0.1667, 1.0, 0.1138], ["Si", 0.3333, 0.3333, 0.1138], ["Si", 0.5, 0.6667, 0.1138], ["Si", 0.5, 0.1667, 0.1138], ["Si", 0.6667, 0.5, 0.1138], ["Si", 0.8333, 0.8333, 0.1138], ["Si", 0.6667, 1.0, 0.1138], ["Si", 0.8333, 0.3333, 0.1138], ["Si", 0.0, 0.6667, 0.1138], ["Si", 0.0, 0.1667, 0.1138], ["C", 0.1667, 0.6667, 0.1281], ["C", 0.3333, 0.0, 0.1281], ["C", 0.1667, 0.1667, 0.1281], ["C", 0.3333, 0.5, 0.1281], ["C", 0.5, 0.8333, 0.1281], ["C", 0.5, 0.3333, 0.1281], ["C", 0.6667, 0.6667, 0.1281], ["C", 0.8333, 0.0, 0.1281], ["C", 0.6667, 0.1667, 0.1281], ["C", 0.8333, 0.5, 0.1281], ["C", 0.0, 0.8333, 0.1281], ["C", 0.0, 0.3333, 0.1281], ["Si", 0.1667, 0.6667, 0.1708], ["Si", 0.3333, 0.0, 0.1708], ["Si", 0.1667, 0.1667, 0.1708], ["Si", 0.3333, 0.5, 0.1708], ["Si", 0.5, 0.8333, 0.1708], ["Si", 0.5, 0.3333, 0.1708], ["Si", 0.6667, 0.6667, 0.1708], ["Si", 0.8333, 0.0, 0.1708], ["Si", 0.6667, 0.1667, 0.1708], ["Si", 0.8333, 0.5, 0.1708], ["Si", 0.0, 0.8333, 0.1708], ["Si", 0.0, 0.3333, 0.1708], ["C", 1.0, 0.5, 0.1849], ["C", 0.1667, 0.8333, 0.1849], ["C", 0.0, 0.0, 0.1849], ["C", 0.1667, 0.3333, 0.1849], ["C", 0.3333, 0.6667, 0.1849], ["C", 0.3333, 0.1667, 0.1849], ["C", 0.5, 0.5, 0.1849], ["C", 0.6667, 0.8333, 0.1849], ["C", 0.5, 1.0, 0.1849], ["C", 0.6667, 0.3333, 0.1849], ["C", 0.8333, 0.6667, 0.1849], ["C", 0.8333, 0.1667, 0.1849], ["Si", 1.0, 0.5, 0.2277], ["Si", 0.1667, 0.8333, 0.2277], ["Si", 0.0, 0.0, 0.2277], ["Si", 0.1667, 0.3333, 0.2277], ["Si", 0.3333, 0.6667, 0.2277], ["Si", 0.3333, 0.1667, 0.2277], ["Si", 0.5, 0.5, 0.2277], ["Si", 0.6667, 0.8333, 0.2277], ["Si", 0.5, 1.0, 0.2277], ["Si", 0.6667, 0.3333, 0.2277], ["Si", 0.8333, 0.6667, 0.2277], ["Si", 0.8333, 0.1667, 0.2277], ["C", 0.1667, 0.6667, 0.2419], ["C", 0.3333, 0.0, 0.2419], ["C", 0.1667, 0.1667, 0.2419], ["C", 0.3333, 0.5, 0.2419], ["C", 0.5, 0.8333, 0.2419], ["C", 0.5, 0.3333, 0.2419], ["C", 0.6667, 0.6667, 0.2419], ["C", 0.8333, 0.0, 0.2419], ["C", 0.6667, 0.1667, 0.2419], ["C", 0.8333, 0.5, 0.2419], ["C", 0.0, 0.8333, 0.2419], ["C", 0.0, 0.3333, 0.2419], ["H", 0.1667, 0.6667, 0.2661], ["H", 0.3333, 0.0, 0.2661], ["H", 0.1667, 0.1667, 0.2661], ["H", 0.3333, 0.5, 0.2661], ["H", 0.5, 0.8333, 0.2661], ["H", 0.5, 0.3333, 0.2661], ["H", 0.6667, 0.6667, 0.2661], ["H", 0.8333, 0.0, 0.2661], ["H", 0.6667, 0.1667, 0.2661], ["H", 0.8333, 0.5, 0.2661], ["H", 0.0, 0.8333, 0.2661], ["H", 0.0, 0.3333, 0.2661], ["Mg", 0.5962, 0.0834, 0.8149], ["O", 0.6457, 0.6468, 0.7157], ["O", 0.9163, 0.2678, 0.8114], ["O", 0.1669, 0.8358, 0.6568], ["O", 0.1653, 0.6681, 0.9117], ["Mg", 0.3283, 0.6646, 0.7396], ["Mg", 0.6587, 0.5759, 0.8675], ["O", 0.1732, 0.8377, 0.9627], ["O", 0.9682, 0.468, 0.8541], ["O", 0.8696, 0.0257, 0.8455], ["O", 0.3071, 0.4963, 0.9067], ["O", 0.8074, 0.0108, 0.9062], ["Y", 0.0005, 0.6773, 0.8773], ["O", 0.0099, 0.3536, 0.9052], ["O", 0.4027, 0.5735, 0.7682], ["Y", 0.639, 0.0465, 0.9289], ["Y", 0.4741, 0.0173, 0.7512], ["O", 0.4742, 0.8075, 0.7111], ["O", 0.6187, 0.4968, 0.7844], ["O", 0.0071, 0.8491, 0.7115], ["O", 0.6636, 0.8372, 0.962], ["O", 0.0636, 0.9764, 0.8068], ["Y", 0.4867, 0.6549, 0.9317], ["Y", 0.3007, 0.3293, 0.7474], ["O", 0.6368, 0.2803, 0.8294], ["Mg", 0.3222, 0.3456, 0.677], ["O", 0.9806, 0.3455, 0.7116], ["Y", 0.4392, 0.5223, 0.8127], ["O", 0.0283, 0.7638, 0.7688], ["O", 0.2126, 0.1824, 0.7067], ["O", 0.0039, 0.9985, 0.6574], ["Mg", 0.3229, 0.816, 0.9386], ["Y", 0.8613, 0.2062, 0.7591], ["Mg", 0.6867, 0.4357, 0.746], ["O", 0.3181, 0.9748, 0.7095], ["Mg", 0.4916, 0.2726, 0.7951], ["O", 0.6567, 0.054, 0.7762], ["Y", 0.4905, 0.1878, 0.6923], ["O", 0.6662, 0.6615, 0.9067], ["O", 0.4856, 0.2651, 0.7416], ["Mg", 0.0053, 0.674, 0.9414], ["O", 0.4947, 0.9947, 0.6582], ["Mg", 0.9735, 0.5136, 0.7311], ["O", 0.1601, 0.3444, 0.9631], ["O", 0.7697, 0.8289, 0.7768], ["Mg", 0.6151, 0.6633, 0.7579], ["O", 0.8351, 0.6701, 0.9632], ["O", 0.2495, 0.4026, 0.8453], ["Mg", 0.1625, 0.9899, 0.6831], ["Mg", 0.1546, 0.8079, 0.7334], ["Mg", 0.3963, 0.8937, 0.8733], ["O", 0.6621, 0.3259, 0.6569], ["Mg", 0.5502, 0.2102, 0.8736], ["O", 0.8087, 0.4988, 0.7083], ["Y", 0.0226, 0.185, 0.9295], ["O", 0.8343, 0.1768, 0.9609], ["O", 0.3263, 0.6626, 0.9634], ["O", 0.0038, 0.5056, 0.9629], ["O", 0.1632, 0.6497, 0.7134], ["Mg", 0.1631, 0.5032, 0.9384], ["O", 0.6847, 0.3311, 0.9625], ["Mg", 0.4912, 0.6458, 0.6872], ["Y", 0.834, 0.8314, 0.8218], ["Mg", 0.8567, 0.3668, 0.9322], ["O", 0.3153, 0.4812, 0.7081], ["Y", 0.8196, 0.6877, 0.6887], ["O", 0.8315, 0.1631, 0.658], ["Y", 0.0881, 0.1947, 0.8152], ["O", 0.0095, 0.0094, 0.9619], ["O", 0.8436, 0.4081, 0.7647], ["O", 0.3316, 0.1723, 0.656], ["Y", 0.2004, 0.8623, 0.8032], ["O", 0.3238, 0.298, 0.7973], ["O", 0.5184, 0.3779, 0.8824], ["O", 0.3007, 0.8066, 0.7649], ["O", 0.7086, 0.2379, 0.901], ["O", 0.4767, 0.9784, 0.9635], ["Y", 0.6308, 0.4449, 0.9296], ["O", 0.0233, 0.839, 0.9102], ["Y", 0.9702, 0.9399, 0.7545], ["O", 0.6581, 0.1588, 0.7127], ["Y", 0.1845, 0.5373, 0.8718], ["O", 0.9916, 0.4894, 0.6567], ["Mg", 0.6687, 0.889, 0.8703], ["O", 0.3273, 0.6602, 0.6576], ["O", 0.4096, 0.0607, 0.7968], ["Y", 0.8406, 0.8386, 0.9312], ["Y", 0.2288, 0.0349, 0.9267], ["O", 0.665, 0.8106, 0.6581], ["O", 0.8393, 0.6414, 0.8425], ["O", 0.3457, 0.1799, 0.9626], ["O", 0.5124, 0.5055, 0.9629], ["Mg", 0.1553, 0.5033, 0.684], ["Mg", 0.319, 0.346, 0.8835], ["O", 0.1591, 0.3373, 0.6556], ["Y", 0.8494, 0.2186, 0.8642], ["O", 0.8473, 0.0231, 0.7216], ["Mg", 0.3194, 0.8188, 0.6827], ["O", 0.3972, 0.0402, 0.8988], ["O", 0.1745, 0.1685, 0.9007], ["O", 0.2227, 0.762, 0.8485], ["O", 0.4982, 0.4982, 0.6571], ["O", 0.5947, 0.0186, 0.8555], ["O", 0.486, 0.8321, 0.9057], ["Mg", 0.8251, 0.3413, 0.6829], ["O", 0.8505, 0.5346, 0.9123], ["Y", 0.6658, 0.9773, 0.6914], ["Y", 0.0106, 0.1708, 0.6915], ["Y", 0.8427, 0.453, 0.8134], ["O", 0.6034, 0.7017, 0.8441], ["O", 0.0671, 0.1898, 0.7646]]}, "definitions": "The barrier for holes is the channel's valence edge less the insulator's, and that for electrons is the insulator's conduction edge less the channel's. By our own rule, the glass's valence edge passes over one filled level for every 20 anions, which in oxides usually puts it 0.2 to 0.7 eV under the highest, and with nitrogen can put it further. Its conduction edge passes over up to as many empty levels that are spread over fewer than ten atoms.", "run_times": ["r²SCAN and HSE06 on the channel's crystal (8 atoms): 8 s on 16 vCPUs (Intel Xeon).", "melt, quench and vibrations of the glass with PET-MAD, 6 runs (108 atoms): 1,428 to 1,977 s each on 4 vCPUs (AMD EPYC).", "r²SCAN relaxation of the glass in the DFT code, 6 runs (108 atoms): 84 to 479 s each on 16 vCPUs (AMD EPYC, Intel Xeon).", "levels of the glass in the DFT code, once with HSE06 and twice with dielectric-dependent PBE0, 6 runs (108 atoms): 195 to 563 s each on 16 vCPUs (AMD EPYC, Intel Xeon).", "melt and quench of the insulator on the channel with PET-MAD, 10 runs (279 atoms): 1,160 to 1,906 s each on 16 vCPUs (AMD EPYC).", "r²SCAN relaxation of the stack in the DFT code, 10 runs (375 atoms): 198 to 315 s each on 16 vCPUs (AMD EPYC, Intel Xeon)."]}